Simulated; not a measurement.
{"formula": "Y3Zn2Al", "space_group": "P-3m1", "property": "magnetic ground state among collinear orders", "method": {"name": "r²SCAN", "program": "dft", "known_error": "On metals with no moment on V to Ni or in an f shell in our tests, it told rightly whether a magnet has a net moment or is an antiferromagnet in 4 of 7, gave moments to 7 of 18 that have no magnetic order, and made weak magnets' moments several times too large. Its competing phases and elements may have used any of our builds. Put on one zero, their energies agreed within 0.13 meV per atom in nine of ten, but about one magnetic run in fifty ended in another state."}, "values": {"magnetic_order": "none", "kind_of_order_is_decided_in_this_method": true, "net_moment_μB_per_formula_unit": 0.0}, "structure": {"cell": {"a": 5.068, "c": 12.407}, "sites": [["Y", "2c", 0, 0, 0.2472], ["Y", "2d", "1/3", "2/3", 0.0803], ["Y", "2d", "1/3", "2/3", 0.5831], ["Zn", "1a", 0, 0, 0], ["Zn", "1b", 0, 0, 0.5], ["Zn", "2d", "1/3", "2/3", 0.8324], ["Al", "2d", "1/3", "2/3", 0.3329]], "relaxed_in": "r²SCAN", "starting_structure": "a calculated one from the Alexandria database"}, "ground_state": {"method": "r²SCAN", "program": "dft", "energy_above_hull_meV_per_atom": 5}, "notes_on_the_results": {"notes": ["No lower state came from starting with parallel or opposed spins."]}}